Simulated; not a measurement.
{"property": "hyperfine couplings of a paramagnetic defect, as ESR and ENDOR would see them", "host": "germanium", "formula": "Ge", "defect": "Ga on a site of Ge next to N on a site of Ge", "symbol": "Ga_Ge–N_Ge", "charge": -1, "spin_S": "1/2", "method": "Every coupling is calculated by DFT, and not measured, in the plane-wave PAW program VASP 6.6.1 (a patched build), with the tensors as in Szász, Hornos, Marsman and Gali (Phys. Rev. B 88, 075202). Each is under its method's name: the screened hybrid HSE06; DD-PBE0, an unscreened hybrid with a share of 1/ε∞ = 0.065 of exact exchange (with ε∞ from HSE06 in our DFT code); the meta-GGA r²SCAN; or the GGA PBEsol. With less exact exchange a trapped carrier tends to spread further. The cell has 216 sites, on the measured lattice (at 298 K, doi:10.1107/S0021889875010965), with one mean-value k-point, a cutoff of 400 eV and the PAW files Ga_GW, Ge_GW and N. The starting structure and the spin came from an earlier search over sites, shapes and spins, in r²SCAN and HSE06 in our DFT code. HSE06 relaxed it at that spin, aiming at forces under 0.05 eV/Å. Each method was then made self-consistent at that one structure and spin, from HSE06's orbitals. To show the one k-point's error, which is probably smaller in the hybrids, PBEsol was also run on a 2×2×2 Monkhorst–Pack mesh. The contact term includes VASP's perturbative term for the core's polarisation at N, which VASP finds with a GGA's potential in every method. It leaves out the frozen core's polarisation at Ga and Ge. No quadrupole coupling is given for Ga and Ge, as the field gradient there depends too much on the PAW file or on spin–orbit coupling. The calculation is scalar-relativistic, with no spin–orbit coupling, and so has no g shift and no orbital term. It has no vibrations either. Nuclear spins, moments and abundances are from EasySpin's table, after Stone (IAEA INDC(NDS)-0658 and 0650).", "lab_check": "For nuclei other than transition-metal guests' own, the method passed its check against 73 measured couplings of 45 centres: HSE06's median error in a coupling's size was 7%, with 65 within 30%. DD-PBE0's was 7%, r²SCAN's 10% and PBEsol's 19%. HSE06's median error in 16 measured quadrupole couplings' sizes was 8%, and 58 of 71 centres had the point group of their source's model. Signs weren't checked, and many of the measured values were read from abstracts or from others' tables. Another 8 measured centres have no finished calculation.", "known_error": "In tests in HSE06 on a few centres, the largest coupling of the atom with the most spin changed by up to 7% in a cell twice as large (5 centres, in SiC, AlN, Si₃N₄ and HfO₂), by up to 3% with a higher cutoff and finer grids (9 centres), and by under 1% when relaxed further (10). In the first two of those tests, weaker couplings changed by up to 11% and 6%. All of those were at the Γ point. For five more centres in smaller cells of InGaZnO₄, In₂O₃ and ZnO, three of them at a mean-value point, the higher cutoff and finer grids changed none by over 4%. In narrower gaps the spin reaches further, and the errors are larger: for Se⁺ in Si, in PBEsol, 512 sites on a mesh changed the nearest Si's coupling by about 20%, and a weaker one by over a factor of two. Each PAW file was tested on a few small radicals or free ions, against all-electron X2C in PySCF in the same functional, with the coupling's operator by our own code. Each isotope below has VASP's error in a for the worst test with s-like spin, and for the worst with pure p or d spin, whose a comes from polarisation alone, where there was such a test. Those errors are percentages of the all-electron HSE06 value, and a positive one lies on the side away from zero. With p or d spin, much of r²SCAN's and PBEsol's difference from HSE06 in a is this error in the core's treatment, so b and the atoms' spins compare the functionals more fairly. The field gradients weren't tested in that way. Quadrupole couplings of B, Zn, Ga, Ge and In may be somewhat off. Searching 61 defects again, with three times the random moves, found a lower state at 7 of their 183 stable charges (4%).", "definitions": "Couplings are for H = S·A·I, with the state's whole spin S, and include the sign of the isotope's magnetic moment. The isotropic part a is the contact term. The axial part b is half of the dipolar principal value of largest size, so an axial tensor has a + 2b along its axis and a − b across it. At g = 2, 28.0 MHz splits a line by 1 mT. Vzz is the electric field gradient's principal value of largest size, and η is |Vxx − Vyy|/|Vzz|. In the methods other than HSE06, b and Vzz are from the principal values whose axes lie nearest to HSE06's. An atom's spin is the net spin, in electrons, of all the space that is nearer to it than to any other atom, so a vacancy's is shared among its neighbours. The parts by angular momentum are those within its PAW sphere, which misses much of a diffuse orbital and can take in some of a neighbour's. Places are in Å from the defect's middle. They and the axes are in the Cartesian frame of the primitive cell below. A small v is a vacancy.", "notes": ["In HSE06 29% of the net spin lies on the half of the cell's atoms that are furthest from the defect and from its main spins, so the cell is too small for this state, and its couplings would be quite different in a real crystal.", "In PBEsol on the mesh a level is partly filled, or a filled one lies above an empty one, so there the state isn't a gapped ground state at this spin.", "In PBEsol the largest coupling of the atom with the most spin differs between the one k-point and the mesh by 23% of the larger, so the other methods' values may be rough too."], "structure_in_HSE06": {"in_words": "One Ga lies 0.38 Å from a 4-fold site of Ge, with 1 N at 2.14 Å and 3 Ge at 2.48 Å. One N lies on a 4-fold site of Ge, with 3 Ge at 2.08 Å and 1 Ga at 2.14 Å. Those two atoms are 2.14 Å apart.", "atoms_as_element_x_y_z_spin": ["Ga -0.62 -0.62 0.62 0.03", "N 0.62 0.62 -0.62 0.07", "Ge 1.79 -0.64 -1.79 0.08", "Ge 1.79 1.79 0.65 0.08", "Ge -0.64 1.79 -1.79 0.08", "Ge -2.15 -2.15 -0.58 0.00", "Ge 0.58 -2.15 2.15 0.00", "Ge -2.15 0.58 2.15 0.00"]}, "spin_on_all_atoms_by_element": {"HSE06": {"Ga": 0.03, "Ge": 0.91, "N": 0.07}, "DD-PBE0": {"Ga": 0.02, "Ge": 0.92, "N": 0.06}, "r²SCAN": {"Ga": 0.02, "Ge": 0.91, "N": 0.07}, "PBEsol": {"Ga": 0.02, "Ge": 0.93, "N": 0.05}, "PBEsol on the mesh": {"Ga": 0.02, "Ge": 0.93, "N": 0.05}}, "isotopes": {"¹⁴N": {"I": "1", "γ/2π_MHz/T": 3.078, "Q_barn": 0.02044, "natural_abundance_percent": 99.632, "tests_on_radicals": {"with s-like spin": {"all_electron_a_in_HSE06_MHz": 127, "VASP's_error_percent": {"HSE06": 2, "r²SCAN": 13, "PBEsol": 5}}, "with pure p spin": {"all_electron_a_in_HSE06_MHz": 26.2, "VASP's_error_percent": {"HSE06": 6, "r²SCAN": 67, "PBEsol": 22}}, "VASP's_error_in_b_in_HSE06_percent": 3}}, "⁶⁹Ga": {"I": "3/2", "γ/2π_MHz/T": 10.248, "Q_barn": 0.171, "natural_abundance_percent": 60.108, "tests_on_radicals": {"with s-like spin": {"all_electron_a_in_HSE06_MHz": 1783, "VASP's_error_percent": {"HSE06": 1, "r²SCAN": -4, "PBEsol": 1}}, "with pure p spin": {"all_electron_a_in_HSE06_MHz": -310, "VASP's_error_percent": {"HSE06": 6, "r²SCAN": 39, "PBEsol": 2}}, "VASP's_error_in_b_in_HSE06_percent": 3}}, "⁷³Ge": {"I": "9/2", "γ/2π_MHz/T": -1.49, "Q_barn": -0.19, "natural_abundance_percent": 7.73, "tests_on_radicals": {"with s-like spin": {"all_electron_a_in_HSE06_MHz": -209, "VASP's_error_percent": {"HSE06": 1, "r²SCAN": -2, "PBEsol": 1}}, "with pure p spin": {"all_electron_a_in_HSE06_MHz": -60.2, "VASP's_error_percent": {"HSE06": -3, "r²SCAN": -14, "PBEsol": 0}}, "VASP's_error_in_b_in_HSE06_percent": 1}}}, "about_the_shells": "No symmetry was imposed on the runs. The approximate point group has those of the crystal's operations that keep the nearby atoms within 0.07 Å (0.2 Å in a flexible network, if its bonds match), and the main spins and their couplings within 15%, in HSE06 or on a mesh if one was run. Spins and tensors are averaged over it, since the supercell and its k-point often have less symmetry than the defect. Where they split like nuclei by more than that, the group found is too low. A shell is the nuclei of one element that lie about as far from the defect's middle and whose principal values match within about 5% of the largest, by symmetry or by chance. Its values are their mean, and its place, neighbours and axis are those of one of them. Only the defect's own atoms, those with the most spin and the most strongly coupled are given, and none that lies nearly as close to the defect's image in the next cell. The values are for one frozen structure, whose spin can be gathered on fewer atoms than ESR finds. A real centre that hops or tunnels between like distortions shows their average, and one on another of the host's sites may differ.", "approximate_point_group": "C3v", "shells": [{"nucleus": "¹⁴N", "count": 1, "role": "the defect's own", "place_Å": "0.62 0.62 -0.62", "from_the_nearest_atom_with_the_most_spin_Å": 2.08, "neighbours": "3 Ge at 2.08 Å and 1 Ga at 2.14 Å", "spin_on_each_atom": {"HSE06": 0.066, "DD-PBE0": 0.058, "r²SCAN": 0.068, "PBEsol": 0.052, "PBEsol on the mesh": 0.049}, "spin_in_its_sphere_in_HSE06": {"s": 0.046, "p": 0.001}, "isotropic_a_MHz": {"HSE06": 153, "DD-PBE0": 114, "r²SCAN": 135, "PBEsol": 93.7, "PBEsol on the mesh": 87.7}, "core's_part_of_a_in_HSE06_MHz": 3.9, "axial_b_MHz": {"HSE06": 1.28, "DD-PBE0": 0.85, "r²SCAN": 1.14, "PBEsol": 0.61, "PBEsol on the mesh": 0.25}, "principal_values_in_HSE06_MHz": [155, 152, 152], "axis_of_b_in_HSE06": "0.58 0.58 -0.58", "quadrupole_coupling_eQVzz/h_MHz": {"HSE06": -1.37, "DD-PBE0": -1.17, "r²SCAN": -1.29, "PBEsol": -1.04, "PBEsol on the mesh": -1.28}, "η_in_HSE06": 0.0}, {"nucleus": "⁶⁹Ga", "count": 1, "role": "the defect's own", "caution": "Some of these results are doubtful; see the notes after them.", "place_Å": "-0.62 -0.62 0.62", "from_the_nearest_atom_with_the_most_spin_Å": 3.4, "neighbours": "1 N at 2.14 Å and 3 Ge at 2.48 Å", "spin_on_each_atom": {"HSE06": 0.027, "DD-PBE0": 0.021, "r²SCAN": 0.022, "PBEsol": 0.019, "PBEsol on the mesh": 0.024}, "spin_in_its_sphere_in_HSE06": {"s": -0.001, "p": 0.016}, "isotropic_a_MHz": {"HSE06": -17.4, "DD-PBE0": -12.0, "r²SCAN": -14.9, "PBEsol": -3.83, "PBEsol on the mesh": 57.4}, "axial_b_MHz": {"HSE06": 6.03, "DD-PBE0": 4.88, "r²SCAN": 5.43, "PBEsol": 4.17, "PBEsol on the mesh": 3.72}, "principal_values_in_HSE06_MHz": [-23.4, -23.4, -5.34], "axis_of_b_in_HSE06": "0.58 0.58 -0.58", "notes_on_the_results": {"caution": ["Between the one k-point and the mesh, PBEsol differs by over a third in this shell's largest hyperfine coupling, so every method is rough there."]}}, {"nucleus": "⁷³Ge", "count": 3, "role": "the one with the most spin in HSE06", "place_Å": "1.79 1.79 0.65", "neighbours": "1 N at 2.08 Å and 3 Ge at 2.50 Å", "spin_on_each_atom": {"HSE06": 0.078, "DD-PBE0": 0.062, "r²SCAN": 0.072, "PBEsol": 0.052, "PBEsol on the mesh": 0.046}, "spin_in_its_sphere_in_HSE06": {"s": 0.018, "p": 0.023, "d": 0.002}, "isotropic_a_MHz": {"HSE06": -69.7, "DD-PBE0": -56.5, "r²SCAN": -66.7, "PBEsol": -47.5, "PBEsol on the mesh": -36.8}, "axial_b_MHz": {"HSE06": -2.29, "DD-PBE0": -1.84, "r²SCAN": -2.07, "PBEsol": -1.55, "PBEsol on the mesh": -1.2}, "principal_values_in_HSE06_MHz": [-74.3, -67.5, -67.4], "axis_of_b_in_HSE06": "0.66 0.66 0.35"}, {"nucleus": "⁷³Ge", "count": 6, "caution": "Some of these results are doubtful; see the notes after them.", "place_Å": "1.98 4.77 3.62", "from_the_nearest_atom_with_the_most_spin_Å": 4.21, "neighbours": "4 Ge at 2.45 to 2.48 Å", "spin_on_each_atom": {"HSE06": 0.017, "DD-PBE0": 0.015, "r²SCAN": 0.017, "PBEsol": 0.014, "PBEsol on the mesh": 0.011}, "spin_in_its_sphere_in_HSE06": {"s": 0.005, "p": 0.004}, "isotropic_a_MHz": {"HSE06": -20.7, "DD-PBE0": -19.0, "r²SCAN": -20.1, "PBEsol": -17.6, "PBEsol on the mesh": -10.7}, "axial_b_MHz": {"HSE06": -0.61, "DD-PBE0": -0.52, "r²SCAN": -0.64, "PBEsol": -0.44, "PBEsol on the mesh": -0.3}, "principal_values_in_HSE06_MHz": [-21.9, -20.3, -19.8], "axis_of_b_in_HSE06": "0.83 0.53 0.18", "notes_on_the_results": {"caution": ["Between the one k-point and the mesh, PBEsol differs by over a third in this shell's largest hyperfine coupling, so every method is rough there."]}}, {"nucleus": "⁷³Ge", "count": 6, "place_Å": "0.58 -5.05 -6.21", "from_the_nearest_atom_with_the_most_spin_Å": 6.36, "neighbours": "4 Ge at 2.45 to 2.47 Å", "spin_on_each_atom": {"HSE06": 0.012, "DD-PBE0": 0.012, "r²SCAN": 0.013, "PBEsol": 0.011, "PBEsol on the mesh": 0.009}, "spin_in_its_sphere_in_HSE06": {"s": 0.004, "p": 0.003}, "isotropic_a_MHz": {"HSE06": -16.7, "DD-PBE0": -16.4, "r²SCAN": -16.7, "PBEsol": -15.8, "PBEsol on the mesh": -11.7}, "axial_b_MHz": {"HSE06": -0.41, "DD-PBE0": -0.37, "r²SCAN": -0.45, "PBEsol": -0.33, "PBEsol on the mesh": -0.16}, "principal_values_in_HSE06_MHz": [-17.5, -16.4, -16.1], "axis_of_b_in_HSE06": "0.84 0.54 0.04"}, {"nucleus": "⁷³Ge", "count": 6, "caution": "Some of these results are doubtful; see the notes after them.", "place_Å": "0.56 -2.18 -3.32", "from_the_nearest_atom_with_the_most_spin_Å": 2.5, "neighbours": "4 Ge at 2.44 to 2.50 Å", "spin_on_each_atom": {"HSE06": 0.021, "DD-PBE0": 0.019, "r²SCAN": 0.02, "PBEsol": 0.017, "PBEsol on the mesh": 0.014}, "spin_in_its_sphere_in_HSE06": {"s": 0.004, "p": 0.004, "d": 0.001}, "isotropic_a_MHz": {"HSE06": -13.6, "DD-PBE0": -12.8, "r²SCAN": -13.5, "PBEsol": -11.7, "PBEsol on the mesh": -6.96}, "axial_b_MHz": {"HSE06": -0.7, "DD-PBE0": -0.57, "r²SCAN": -0.72, "PBEsol": -0.47, "PBEsol on the mesh": -0.35}, "principal_values_in_HSE06_MHz": [-15.0, -13.3, -12.6], "axis_of_b_in_HSE06": "0.85 0.46 0.24", "notes_on_the_results": {"caution": ["Between the one k-point and the mesh, PBEsol differs by over a third in this shell's largest hyperfine coupling, so every method is rough there."]}}, {"nucleus": "⁷³Ge", "count": 6, "place_Å": "1.99 7.64 6.49", "from_the_nearest_atom_with_the_most_spin_Å": 8.27, "neighbours": "4 Ge at 2.45 to 2.46 Å", "spin_on_each_atom": {"HSE06": 0.008, "DD-PBE0": 0.009, "r²SCAN": 0.009, "PBEsol": 0.009, "PBEsol on the mesh": 0.007}, "spin_in_its_sphere_in_HSE06": {"s": 0.003, "p": 0.001}, "isotropic_a_MHz": {"HSE06": -12.7, "DD-PBE0": -13.2, "r²SCAN": -13.2, "PBEsol": -13.0, "PBEsol on the mesh": -9.22}, "axial_b_MHz": {"HSE06": -0.25, "DD-PBE0": -0.25, "r²SCAN": -0.3, "PBEsol": -0.23, "PBEsol on the mesh": -0.07}, "principal_values_in_HSE06_MHz": [-13.2, -12.5, -12.3], "axis_of_b_in_HSE06": "0.85 0.48 -0.21"}, {"nucleus": "⁷³Ge", "count": 3, "caution": "Some of these results are doubtful; see the notes after them.", "place_Å": "-6.49 -3.66 3.66", "from_the_nearest_atom_with_the_most_spin_Å": 9.67, "neighbours": "4 Ge at 2.45 to 2.46 Å", "spin_on_each_atom": {"HSE06": 0.004, "DD-PBE0": 0.005, "r²SCAN": 0.004, "PBEsol": 0.005, "PBEsol on the mesh": 0.003}, "spin_in_its_sphere_in_HSE06": {"s": 0.002, "p": 0.001}, "isotropic_a_MHz": {"HSE06": -6.23, "DD-PBE0": -7.54, "r²SCAN": -6.84, "PBEsol": -8.15, "PBEsol on the mesh": -4.58}, "axial_b_MHz": {"HSE06": -0.15, "DD-PBE0": -0.16, "r²SCAN": -0.17, "PBEsol": -0.16, "PBEsol on the mesh": -0.04}, "principal_values_in_HSE06_MHz": [-6.52, -6.08, -6.08], "axis_of_b_in_HSE06": "0.66 0.53 -0.53", "notes_on_the_results": {"caution": ["Between the one k-point and the mesh, PBEsol differs by over a third in this shell's largest hyperfine coupling, so every method is rough there."]}}], "agreement_between_methods": {"about": "Each is against HSE06. The overlap is 1 − Σ|s − s′|/Σ(|s| + |s′|) over all atoms, and is 1 where their spins are the same. The counts and the mean are over the shells above that have a principal value of 5 MHz or more in HSE06, and the mean is of the changes' sizes, in the principal value whose axis lies nearest to that of HSE06's largest.", "DD-PBE0": {"overlap_of_the_atoms'_spins": 0.9, "shells_with_the_same_sign_of_a": "8 of 8", "same_strongest_shell": true, "mean_change_in_the_largest_principal_value_percent": 14}, "r²SCAN": {"overlap_of_the_atoms'_spins": 0.95, "shells_with_the_same_sign_of_a": "8 of 8", "same_strongest_shell": true, "mean_change_in_the_largest_principal_value_percent": 6}, "PBEsol": {"overlap_of_the_atoms'_spins": 0.84, "shells_with_the_same_sign_of_a": "8 of 8", "same_strongest_shell": true, "mean_change_in_the_largest_principal_value_percent": 26}}, "host_crystal": {"space_group": "Fd-3m", "primitive_cell_Å": ["0.0000 2.8289 -2.8289", "-2.8285 -2.8288 0.0000", "0.0000 2.8289 2.8289"], "supercell_matrix": [[3, 6, 3], [3, 0, 3], [3, 0, -3]], "nearest_image_Å": 17}, "run_times": ["a rough start in PBEsol or PBEsol+U, an HSE06 relaxation, and the couplings in HSE06 and then in the three other methods, and in PBEsol on a mesh, in VASP (216 atoms): 12,301 s on 32 vCPUs (AMD EPYC)."]}